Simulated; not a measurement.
{"formula": "Ti6CN", "space_group": "C2/m", "property": "relaxed structure and formation energy", "method": {"name": "r²SCAN", "program": "dft", "known_error": "On alloys and other crystals with few anions or none in our tests, it missed measured formation enthalpies by 0.05 eV per atom and volumes by 1.5% on average. Its competing phases and elements may have used any of our builds. Put on one zero, their energies agreed within 0.13 meV per atom in nine of ten, but about one magnetic run in fifty ended in another state."}, "notes": ["A learned potential took the relaxation's first steps, and DFT finished it. No distortion of lower symmetry was looked for, except any that an order of spins or orbitals brings, so the crystal may be unstable against one.", "The hull is built from a list of measured and predicted phases of these elements, in the same method. Most of those were relaxed by a learned potential and then loosely by DFT, which in a few left the potential's cell as it was.", "In our tests the cohesive energies of 22 transition metals missed by 0.4 eV per atom on average, and a compound carries its elements' errors in proportion.", "The states at the Fermi level are averaged over about 0.1 eV.", "A label such as Ti1 counts that element's sites, in the structure's order.", "The formation energy is relative to ω-Ti (lower in r²SCAN than its usual form), graphite and N₂ molecules."], "caution": "Some of these results are doubtful; see the notes after them.", "structure": {"cell": {"a": 5.139, "b": 9.005, "c": 5.132, "beta": 106.57}, "sites": [["Ti", "4i", 0.251, 0, 0.7476], ["Ti", "8j", 0.2461, 0.3431, 0.7492], ["C", "2a", 0, 0, 0], ["N", "2d", 0, 0.5, 0.5]], "relaxed_in": "r²SCAN", "before_relaxation": {"source": "a calculated one from the Alexandria database", "space_group": "C2/m", "cell": {"a": 5.163, "b": 9.01, "c": 5.157, "beta": 106.91}, "sites": [["Ti", "4i", 0.2507, 0, 0.7477], ["Ti", "8j", 0.2465, 0.3425, 0.7495], ["C", "2a", 0, 0, 0], ["N", "2d", 0, 0.5, 0.5]]}}, "values": {"formation_energy_eV_per_atom": -0.772, "energy_above_hull_meV_per_atom": 60, "cohesive_energy_eV_per_atom": 5.84, "band_gap_eV": 0.0, "states_at_fermi_level_per_eV_per_atom": 0.66, "unenhanced_sommerfeld_coefficient_mJ_per_K2_per_mol_of_atoms": 1.56, "density_g_per_cm3": 4.57, "volume_Å3_per_atom": 14.23, "magnetic_order": "none", "dimensions_of_bonding": 3, "is_polar": false, "nearest_neighbours_Å": {"Ti–N": 2.04, "Ti–C": 2.07}, "neighbours": {"Ti1": "1 N at 2.04 Å, 1 C at 2.07 Å (N–Ti–C 180°) and 12 Ti at 2.91 to 3.09 Å", "Ti2": "1 N at 2.08 Å, 1 C at 2.10 Å (N–Ti–C 95°) and 12 Ti at 2.83 to 3.10 Å", "C": "6 Ti (2 at 2.07 and 4 at 2.10 Å) [CTi₆ octahedron, angles 85 to 95°]", "N": "6 Ti (2 at 2.04 and 4 at 2.08 Å) [NTi₆ octahedron, angles 86 to 94°]"}, "lowest_mixture_of_other_formulas": [{"formula": "Ti6CN2", "space_group": "P4_2/mnm", "share_of_atoms": 0.562, "formation_energy_eV_per_atom": -1.229, "structure_is_from": "Alexandria"}, {"formula": "Ti", "share_of_atoms": 0.281}, {"formula": "Ti3C2", "space_group": "Fddd", "share_of_atoms": 0.156, "formation_energy_eV_per_atom": -0.903, "structure_is_from": "Alexandria"}], "energy_above_that_mixture_meV_per_atom": 60}, "notes_on_the_results": {"notes": ["In a separate calculation of its elastic constants at 0 K, a strain lowered the structure's energy, so it came out mechanically unstable. These values are for it undistorted.", "Another structure of this formula, one from Alexandria in space group P-31c, lies 3 meV per atom below the crystal, which counts as a tie, and has nearly the same volume.", "No lower state came from starting with parallel or opposed spins."]}, "run_times": {"relaxation_and_ground_state": ["The learned potential PET-MAD, first guess at the structure, which DFT may not use (8 atoms): 12 s on 4 vCPUs (AMD EPYC).", "r²SCAN single point, 8 runs (8 atoms): from 13 s (288 k-points, light settings) to 51 s (288 k-points, spin-polarised, light settings) on 4 vCPUs (AMD EPYC), summing to 3.5 min.", "r²SCAN single point, 3 runs: from 9 s (16 atoms, 144 k-points, spin-polarised, light settings) to 11 s (8 atoms, 840 k-points) on 16 vCPUs (AMD EPYC), summing to 30 s.", "r²SCAN relaxation (8 atoms, 320 k-points, 5 steps): 14 s on 16 vCPUs (AMD EPYC).", "r²SCAN single point with band energies (8 atoms, 432 k-points, bands at 631 k-points): 17 s on 16 vCPUs (AMD EPYC).", "Together these used 31 vCPU-minutes."]}}